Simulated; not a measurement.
{"formula": "NiRh4CuAl2", "space_group": "P4/mmm", "property": "optical response and colour of a metal", "method": {"name": "r²SCAN", "program": "dft", "known_error": "In our tests on 21 metals, its reflectance near 633 nm missed the measured one by 4 percentage points in the median, but by 19 to 28 in copper, TiN and AuAl₂, and in an earlier test by 38 in VN."}, "notes": ["The spectrum is that of independent particles, without local fields or spin–orbit coupling. The free electrons' damping isn't calculated, but taken as 0.1 eV. The transitions between bands are smeared by 0.1 eV, and their lifetimes, which would smooth peaks and dips, are left out.", "A reflectance is a flat surface's at normal incidence, and the colour is that of its mirror reflection in daylight. They and ε are means over polarisations. The film is free-standing and has that mean ε, and the sunlight is AM1.5G. The sphere is far smaller than the wavelength, and a value for a range is a mean over photon energy.", "These are the figures of the magnetic order that is given, and can change much with that order. The plasma energy and colour can be far off if the moments are false.", "The lowest plasmon is taken as the first energy at which ε₁ rises through zero with an ε₂ under 2, or under 5 if that zero is sharp. The strongest peak of energy loss can lie far higher. Over 8 eV ε₁ often grazes zero, so the plasmon can be many eV wide, and another zero could have counted. Its energy hasn't been tested against measurement.", "The remaining notes are on the crystal's structure and ground state.", "r²SCAN can give a metal moments that are too large, or that the real one lacks, and can choose the wrong order."], "values": {"unscreened_plasma_energy_of_free_electrons_eV": 4.87, "least_unscreened_plasma_energy_over_polarisations_eV": 4.8, "polarisation_of_plasmon_and_onset": "none, as they are those of the mean ε", "lowest_plasmon_eV": 19.22, "interband_onset_eV": null, "reflectance_percent": {"450 nm": 56, "550 nm": 60, "633 nm": 60, "650 nm": 59}, "permittivity_at_633_nm": {"ε1": -2.1, "ε2": 27}, "interband_ε2": {"0.5 eV": 35, "0.75 eV": 46, "1 eV": 33, "1.25 eV": 29, "1.5 eV": 30, "2 eV": 27, "3 eV": 15, "5 eV": 5.5}, "plasmonic_quality_−ε1/ε2_at_633_nm": 0.08, "colour_CIELAB": {"L*": 82, "a*": 0, "b*": 4, "C*": 4}, "sunlight_absorbed_by_an_opaque_piece_percent": 39, "daylight_through_a_10_nm_film_percent": 20, "width_of_hyperbolic_range_eV": 0.0, "absorption_of_a_small_sphere_in_water_um2_per_um3": {"400 to 700 nm": 14, "700 to 1350 nm": 4.7}, "mean_interband_ε2_from_800_to_2500_nm": 36}, "structure": {"cell": {"a": 4.177, "c": 5.922}, "sites": [["Ni", "1a", 0, 0, 0], ["Rh", "4i", 0, 0.5, 0.2474], ["Cu", "1d", 0.5, 0.5, 0.5], ["Al", "1b", 0, 0, 0.5], ["Al", "1c", 0.5, 0.5, 0]], "relaxed_in": "r²SCAN", "starting_structure": "a calculated one from the Open Quantum Materials Database"}, "ground_state": {"method": "r²SCAN", "program": "dft", "energy_above_hull_meV_per_atom": 33, "magnetic_order": "ferromagnetic"}, "notes_on_the_results": {"notes": ["The free electrons' plasma energy is 4.87 eV (4.9 across c and 4.8 along c). The mean ε₁ first rises through zero at 1.22 eV, but with an ε₂ of 30 that is too damped to count as a plasmon. The lowest zero that is sharp, or has little loss, is the plasmon at 19.22 eV.", "Up to 8 eV, the mean ε₂ of the transitions between bands has local peaks of 47 at 0.7 eV and 6.3 at 6.4 eV. It is already over 1 at 0.3 eV, the lowest energy that is looked at, so no onset is given. A clear window, in which it stays under 1 just above the plasmon, is looked for only where the plasmon lies under 5 eV.", "The absorption of a small sphere of it in water has no strong, clear peak between 0.5 and 5 eV, but rises to 82 μm² per μm³ by 5 eV. The sphere's plasmon needs ε₁ near −3.5 and a small ε₂.", "From 1.16 eV to 1.43 eV, ε₁ is negative for one polarisation and positive for another. But to count as hyperbolic it has to be larger in size than ε₂ in both, and no such range is 0.05 eV wide. Within that stretch it comes nearest at 1.27 eV, where ε is 3.3 + 32i across c and −3.1 + 29i along c."]}, "run_times": {"this_property": ["r²SCAN single point with independent-particle optics (8 atoms, 1,152 k-points, 288-point k-mesh for the optics, 117 bands, k·p interpolation between the k-points, spin-polarised): 3.0 min on 4 vCPUs (AMD EPYC)."]}}